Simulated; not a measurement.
{"formula": "Y8Zn2Ga", "space_group": "C2/m", "property": "Bader charges", "method": {"name": "r²SCAN, with Bader's analysis of the density", "program": "our DFT code", "known_error": "In our tests on over 100 crystals, our DFT code's and VASP's mean charges of an element differed by 0.01 e in the median, and by about 0.3 e at most, in perchlorates, where our DFT code's match a calculation with all the electrons."}, "notes": ["Sites are numbered by element in the order of the structure's list, and are given only where an element's atoms differ by 0.05 e or more.", "A Bader charge is not an oxidation state: in a salt it's usually smaller, and in an alloy it also counts how the atoms share the space.", "Our own script averages the atoms' charges, and gives any maximum of the density on a bond between two like atoms of a non-metal or metalloid to those atoms.", "Electrons between the atoms, as in an electride, count as an atom's unless the density has a maximum there."], "caution": "The crystal's structure or ground state is in some doubt; see the notes after the results.", "structure": {"cell": {"a": 18.002, "b": 5.146, "c": 6.85, "beta": 108.27}, "sites": [["Y", "4i", 0.0911, 0, 0.4584], ["Y", "4i", 0.169, 0, 0.9837], ["Y", "4i", 0.3012, 0, 0.6738], ["Y", "4i", 0.4727, 0, 0.2171], ["Zn", "4i", 0.321, 0, 0.2788], ["Ga", "2a", 0, 0, 0]], "relaxed_in": "r²SCAN", "starting_structure": "a calculated one from the Alexandria database"}, "values": {"mean_charges_e": {"Y": 1.0, "Zn": -2.57, "Ga": -2.84}, "charges_of_unlike_sites_e": {"Y1": 0.73, "Y2": 1.18, "Y3": 1.0, "Y4": 1.09}, "mean_basin_volumes_Å3": {"Y": 22.9, "Zn": 37.9, "Ga": 42.4}}, "ground_state": {"method": "r²SCAN", "program": "our DFT code", "energy_above_hull_meV_per_atom": 56, "magnetic_order": "ferromagnetic", "kind_of_order_is_decided_in_this_method": false}, "notes_on_the_results": {"notes": ["The remaining notes are on the crystal's structure and ground state.", "The magnetic order is undecided, since a rougher run with opposed spins, which are slight within the atomic spheres, ended near or below parallel spins and wasn't followed up. DFT often gives a metal weak moments that the real one lacks, so this one's may not be real."]}, "run_times": {"this_property": ["Our DFT code, r²SCAN single point with Bader charges (11 atoms, 320 k-points, spin-polarised): 56 s on 16 vCPUs (AMD EPYC)."]}}